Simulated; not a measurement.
{"formula": "LaRu4B4", "space_group": "P4_2/n", "property": "optical response and colour of a metal", "method": {"name": "r²SCAN", "program": "dft", "known_error": "In our tests on 21 metals, its reflectance near 633 nm missed the measured one by 4 percentage points in the median, but by 19 to 28 in copper, TiN and AuAl₂, and in an earlier test by 38 in VN."}, "notes": ["The spectrum is that of independent particles, without local fields or spin–orbit coupling. The free electrons' damping isn't calculated, but taken as 0.1 eV. The transitions between bands are smeared by 0.1 eV, and their lifetimes, which would smooth peaks and dips, are left out.", "A reflectance is a flat surface's at normal incidence, and the colour is that of its mirror reflection in daylight. They and ε are means over polarisations. The film is free-standing and has that mean ε, and the sunlight is AM1.5G. The sphere is far smaller than the wavelength, and a value for a range is a mean over photon energy.", "r²SCAN misplaces the f levels of La, so the transitions from or to them are unreliable.", "The lowest plasmon is taken as the first energy at which ε₁ rises through zero with an ε₂ under 2, or under 5 if that zero is sharp. The strongest peak of energy loss can lie far higher. Over 8 eV ε₁ often grazes zero, so the plasmon can be many eV wide, and another zero could have counted. Its energy hasn't been tested against measurement."], "caution": "The crystal's structure or ground state is in some doubt; see the notes after the results.", "structure": {"origin_choice": 2, "cell": {"a": 7.563, "c": 3.988}, "sites": [["La", "2a", 0.25, 0.25, 0.25], ["Ru", "8g", 0.1063, 0.6427, 0.1424], ["B", "8g", 0.0375, 0.9157, 0.142]], "relaxed_in": "r²SCAN", "starting_structure": "a measured one from the Crystallography Open Database"}, "values": {"unscreened_plasma_energy_of_free_electrons_eV": 2.26, "least_unscreened_plasma_energy_over_polarisations_eV": 2.11, "polarisation_of_plasmon_and_onset": "along c", "lowest_plasmon_eV": 17.17, "interband_onset_eV": null, "reflectance_percent": {"450 nm": 51, "550 nm": 50, "633 nm": 52, "650 nm": 52}, "permittivity_at_633_nm": {"ε1": 12, "ε2": 24}, "interband_ε2": {"0.5 eV": 28, "0.75 eV": 21, "1 eV": 30, "1.25 eV": 28, "1.5 eV": 22, "2 eV": 24, "3 eV": 22, "5 eV": 9.5}, "colour_CIELAB": {"L*": 77, "a*": 1, "b*": 0, "C*": 1}, "sunlight_absorbed_by_an_opaque_piece_percent": 48, "daylight_through_a_10_nm_film_percent": 19, "width_of_hyperbolic_range_eV": 0.0, "absorption_of_a_small_sphere_in_water_um2_per_um3": {"400 to 700 nm": 9.5, "700 to 1350 nm": 3.7}, "mean_interband_ε2_from_800_to_2500_nm": 26}, "ground_state": {"method": "r²SCAN", "program": "dft", "energy_above_hull_meV_per_atom": 10, "magnetic_order": "none"}, "notes_on_the_results": {"notes": ["The free electrons' plasma energy is 2.26 eV (2.1 across c and 2.5 along c). The plasmon is given for light polarised along c, where the crystal conducts best. That polarisation's ε₁ first rises through zero at 0.40 eV, but with an ε₂ of 53 that is too damped to count as a plasmon. The lowest zero that is sharp, or has little loss, is the plasmon at 17.17 eV.", "Up to 8 eV, the mean ε₂ of the transitions between bands has a local peak of 30 at 1.1 eV. For light polarised along c, the ε₂ of the transitions between bands is already over 1 at 0.3 eV, the lowest energy that is looked at, so no onset is given. A clear window, in which it stays under 1 just above the plasmon, is looked for only where the plasmon lies under 5 eV.", "At 633 nm, depending on the polarisation, it reflects 53% across c and 50% along c, a contrast of 4 points by the unrounded values.", "The absorption of a small sphere of it in water has no strong, clear peak between 0.5 and 5 eV, but rises to 54 μm² per μm³ by 5 eV. The sphere's plasmon needs ε₁ near −3.5 and a small ε₂.", "From 6.66 eV to 7.13 eV, ε₁ is negative for one polarisation and positive for another, and that is the widest of several such stretches. But to count as hyperbolic it has to be larger in size than ε₂ in both, and no such range is 0.05 eV wide. Within that stretch it comes nearest at 6.76 eV, where ε is 0.29 + 6.6i across c and −0.76 + 5.8i along c.", "The remaining notes are on the crystal's structure and ground state.", "Learned potentials relaxed some other structures of this formula and put them higher, and DFT didn't calculate them, so one may still be lower."]}, "run_times": {"this_property": ["r²SCAN single point with independent-particle optics (18 atoms, 252 k-points, 137 empty bands): 30 min on 16 vCPUs (AMD EPYC)."]}}